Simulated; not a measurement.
{"formula": "K2GeSe3", "space_group": "P-1", "property": "point defect", "of": {"defect": "interstitial H"}, "method": {"name": "r²SCAN+rVV10 supercell at one k-point, searched from several starting structures in PBEsol, corrected for its size, and set against HSE06's band edges", "program": "VASP 6.6.1, with our DFT code for the band edges and the permittivity, and pydefect 0.10.1 for the correction", "known_error": "Hydrogen's levels were 0.07 eV from measured ones on average in eight semiconductors; formation energies were 0.5 eV off for Schottky and Frenkel pairs, nearly all in halides, and a like calculation of neutral oxygen vacancies was 0.8 eV off."}, "notes": ["Charges from +1 to −1 were calculated, in a supercell of 48 atoms whose images lie 11.6 Å apart. There, at one mean-value k-point, away from Γ, VASP relaxed eleven defect structures with PBEsol, and then, with r²SCAN+rVV10, the best at each charge that the defect held. A relaxation stops, often at its first step in the second functional, once it is predicted to gain under 4 meV more in the first or 8 meV in the second, and that gain is counted. One that runs out of steps may have up to 50 meV left. The size correction (after Kumagai and Oba) uses a static permittivity of 6.7 to 8.1 by axis.", "H₂ is taken as no richer than at 1000 K and 1 bar, and all else is at 0 K.", "Only its likeliest places were calculated, so a lower one may have been missed. Only the nearest neighbours are listed, so longer bonds may be left out. HSE06 often makes so wide a gap too narrow, by a few tenths of an eV or, in the widest, by over 2 eV, so levels may lie further from one edge or both than is given, and one just inside the true gap may be missed. The edges' error also passes into the formation energies of charged states, and of those with a shallow or localised carrier.", "The remaining notes are on the crystal's structure and ground state.", "The gap in r²SCAN+rVV10 is typically 20 to 30% too narrow, by our tests."], "values": {"host_band_gap_eV": 2.67, "stable_charges": [1, -1], "transition_levels": [{"charges": "+1/-1", "above_valence_band_eV": 1.48, "below_conduction_band_eV": 1.18}], "formation_energy_with_fermi_level_at_valence_band_top_eV": {"+1": 0.08, "0": 1.85, "-1": 3.04}, "formation_energy_with_fermi_level_in_mid_gap_eV": 1.41, "growth_for_these_energies": {"favours_the_defect": "most", "chemical_potentials_from_elements_at_0_K_eV": {"H": -0.71}, "in_equilibrium_with": ["H₂ gas at 1000 K and 1 bar"]}, "capture_of_a_carrier": {"charge_before": 0, "captures": "electron", "zero_phonon_line_eV": 1.47, "relaxation_energy_eV": 1.41, "mean_phonon_energy_meV": null, "huang_rhys_factor": null, "classical_barrier_to_nonradiative_capture_eV": null, "emission_peak_if_radiative_eV": null, "emission_width_at_300_K_eV": null}}, "structure": {"cell": {"a": 6.811, "b": 7.371, "c": 8.497, "alpha": 74.47, "beta": 72.64, "gamma": 66.77}, "sites": [["K", "2i", 0.1004, 0.2023, 0.1176], ["K", "2i", 0.3563, 0.5368, 0.3146], ["Ge", "2i", 0.3594, 0.0596, 0.6872], ["Se", "2i", 0.1564, 0.3874, 0.716], ["Se", "2i", 0.2761, 0.9552, 0.4705], ["Se", "2i", 0.3708, 0.8132, 0.921]], "relaxed_in": "r²SCAN+rVV10", "starting_structure": "a calculated one from the Materials Project"}, "ground_state": {"method": "r²SCAN+rVV10", "program": "our DFT code", "energy_above_hull_meV_per_atom": 0, "magnetic_order": "none"}, "notes_on_the_results": {"notes": ["Aligned by the mean electrostatic potential, HSE06's valence-band top lies 0.32 eV below r²SCAN+rVV10's, and its conduction-band bottom 0.32 eV above r²SCAN+rVV10's, whose gap is 2.03 eV with the supercell's settings. Unless it is said below, a deep level stays put while those edges move, so its depth changes by that edge's shift.", "The level (+1/−1) takes more than one electron at once (negative U), and there the charge 0 lies 0.29 eV higher.", "At a charge of +1, it has 1 Se at 1.52 Å. At a charge of −1, it has 1 Ge at 1.53 Å, and one Ge atom has moved 1.0 Å towards it.", "At a charge of 0 the defect can capture an electron from the conduction-band bottom, which frees 1.47 eV. The atoms then rearrange, by 12.2 amu^½ Å in mass-weighted distance, and give 1.41 eV to phonons, so the emission peaks at 0.07 eV. Of that relaxation, 0.13 eV is the correction for the cell's size, mostly for the ions' polarisation beyond it. The motion and its forces are only those within the cell. An atom moves by 1.5 Å or more, so that distance is too long if a like site lies nearer. By the forces that set off that motion, the phonons' mean energy is 13 meV, and so the Huang–Rhys factor is 112. That makes the band 0.31 eV wide at half its height in the cold, and 0.64 eV at 300 K. The two states' parabolas cross 0.00 eV up, which is the classical barrier to capture without light. Any error in HSE06's gap passes into these energies. This capture is at the level (0/−1), 1.19 eV above the valence-band top and 1.47 eV below the conduction-band bottom. That isn't among the levels above, since the state at a charge of 0 misses being stable by 0.29 eV where it comes nearest. In that state, with one unpaired electron and 80% of the atoms' spin on one Ge and three Se, it has 1 Se at 1.49 Å. One pair of parabolas doesn't describe so long a move, so the phonons' energy, the Huang–Rhys factor and the barrier can't be trusted. By these energies so much of what the capture frees goes to phonons that it would hardly give light, so its peak and width are only for information. The electron is taken from its band's edge, though by this method it first traps itself in this crystal, by 0.30 eV, which would lower the zero-phonon line by as much. In our tests in GaN, this method's emission peaks were 0.15 to 0.9 eV too low."]}, "run_times": {"this_property": ["Our DFT code, r²SCAN single point, 2 runs (12 atoms): 11 s (36 k-points) and 33 s (120 k-points) on 4 vCPUs (Intel Xeon 6975P-C).", "Our DFT code, r²SCAN single point with band energies, 2 runs (12 atoms): 13 s (60 k-points, bands at 4 k-points) and 25 s (36 k-points, bands at 106 k-points) on 4 vCPUs.", "Our DFT code, r²SCAN single point with band energies, 2 runs (12 atoms, 36 k-points): 9 s (bands at 45 k-points) and 24 s (bands at 53 k-points) on 16 vCPUs (AMD EPYC).", "Our DFT code, HSE06 single point with band energies (12 atoms, 36 k-points, bands at 3 k-points): 1.9 min on 32 vCPUs (AMD EPYC).", "Our DFT code, r²SCAN DFPT Γ-point phonons, permittivity and Born charges with their ground state (12 atoms, 48 k-points, further k-points of its own for the field's response): 46 s on 16 vCPUs (AMD EPYC).", "pydefect, finite-size charge corrections, 13 runs: 2 to 3 s each on 4 vCPUs (AMD EPYC), summing to 33 s.", "Its runs, timed or not, include those on the perfect crystal, and any on an element, but not those behind its hull of competing phases."]}}